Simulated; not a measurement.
{"formula": "SiC", "space_group": "R3m", "property": "effective masses", "method": {"name": "r²SCAN without spin–orbit coupling or phonons, as the bare bands' conductivity masses, averaged over each edge's carriers at 300 K", "program": "The DFT code and BoltzTraP2 26.3.1", "known_error": "In our tests against HSE06 with spin–orbit coupling, r²SCAN's mean masses were 8% off for the electrons of 12 semiconductors and 13% off for the holes of nine, which were mostly too light."}, "notes": ["A carrier's mass is the harmonic mean over directions.", "The distance to the next band is the least at one k-point, among the states within 0.1 eV of the edge.", "Coordinates of k are in the reciprocal axes of the conventional cell.", "The remaining notes are on the crystal's structure and ground state.", "The gap in r²SCAN is typically 20 to 30% too narrow, by our tests."], "caution": "The crystal's structure or ground state is in some doubt; see the notes after the results.", "values": {"electron_mass_mₑ": 0.49, "electron_masses_by_direction_mₑ": {"in the ab plane": 0.33, "along c": 45}, "electron_density_of_states_mass_mₑ": 1.7, "effective_density_of_conduction_states_at_300_K_per_cm3": 5.4e+19, "conduction_bottom_at": "zone-boundary point k = (0.5, 0, 0.5)", "distance_to_the_next_conduction_band_eV": 0.36, "hole_mass_mₑ": 1.3, "hole_masses_by_direction_mₑ": {"in the ab plane": 1.1, "along c": 1.8}, "hole_density_of_states_mass_mₑ": 2.4, "effective_density_of_valence_states_at_300_K_per_cm3": 9.5e+19, "valence_top_at": "Γ", "distance_to_the_next_valence_band_eV": 0.0}, "measured": ["Measured on SiC (α, P63mc): electron mass 0.6 m_e (averaged effective mass).", "Measured on SiC (4H, P63mc): electron mass 0.42 m_e (in the basal plane, 298 K).", "Measured on SiC (4H, P63mc): electron mass 0.33 m_e (along c, 300 K).", "Measured on SiC (6H, P63mc): electron mass 0.42 m_e (in the basal plane, 300 K, average perpendicular to c).", "Measured on SiC (4H): electron mass 0.33 m_e (along c, M-L direction).", "Measured on SiC (phase not stated): electron mass 0.6 m_e (mean value).", "Measured on SiC (6H, P63mc): electron mass 2 m_e (along c, M-L direction).", "Measured on SiC (4H, P63mc): hole mass 1 m_e (300 K).", "Measured on SiC (6H, P63mc): hole mass 0.66 m_e (in the basal plane).", "Measured on SiC (6H, P63mc): hole mass 1.85 m_e (along c, 298 K).", "Measured on SiC (α, hexagonal, P63mc): hole mass 1 m_e.", "Measured on SiC (4H, P63mc): hole mass 0.66 m_e (in the basal plane).", "Measured on SiC (4H, P63mc): hole mass 1.75 m_e (along c, 298 K).", "Measured on SiC (phase not stated): hole mass 1 m_e (mean value)."], "structure": {"cell": {"a": 3.079, "c": 60.41}, "sites": [["Si", "3a", 0, 0, 0], ["Si", "3a", 0, 0, 0.0834], ["Si", "3a", 0, 0, 0.2083], ["Si", "3a", 0, 0, 0.2917], ["Si", "3a", 0, 0, 0.4584], ["Si", "3a", 0, 0, 0.5833], ["Si", "3a", 0, 0, 0.7084], ["Si", "3a", 0, 0, 0.8333], ["C", "3a", 0, 0, 0.0312], ["C", "3a", 0, 0, 0.1146], ["C", "3a", 0, 0, 0.2395], ["C", "3a", 0, 0, 0.3229], ["C", "3a", 0, 0, 0.4896], ["C", "3a", 0, 0, 0.6147], ["C", "3a", 0, 0, 0.7397], ["C", "3a", 0, 0, 0.8646]], "relaxed_in": "r²SCAN", "starting_structure": "a measured one from the Crystallography Open Database"}, "ground_state": {"method": "r²SCAN", "program": "dft", "energy_above_hull_meV_per_atom": 0, "magnetic_order": "none"}, "notes_on_the_results": {"notes": ["Two bands meet at the valence top.", "The remaining notes are on the crystal's structure and ground state.", "One structure of this formula that might lie lower, SiC (a second form in space group R3m, with 98 atoms in its primitive cell), went uncalculated, so the energy above the hull may be too low."]}, "run_times": {"this_property": ["r²SCAN single point with band energies (16 atoms, 64 k-points, bands at 42 k-points): 11 s on 4 vCPUs (AMD EPYC).", "r²SCAN single point with band energies, 5 runs (16 atoms, 64 k-points): from 9 s (bands at 127 k-points) to 14 s (bands at 320 k-points) on 16 vCPUs (AMD EPYC), summing to 58 s.", "BoltzTraP2, band interpolation and Boltzmann transport (16 atoms, 12 bands, 635 irreducible k-points): 33 s on 4 vCPUs (Intel Xeon).", "Together these used 18 vCPU-minutes."]}}